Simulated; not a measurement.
{"formula": "BaTiO3", "space_group": "R3m", "property": "point defect", "of": {"defect": "interstitial Cr"}, "method": {"name": "r²SCAN supercell at one k-point, searched from several starting structures in PBEsol, relaxed in VASP, given its energies by single points in our DFT code, corrected for its size, and set against HSE06's band edges, with VASP's changes of energy in a larger supercell of 130 atoms", "program": "VASP 6.6.1 for the supercells' structures, with our DFT code for their energies, our DFT code for the band edges and the permittivity, and pydefect 0.10.1 for the correction", "known_error": "Twenty-nine levels of Ti to Cu, nearly all in tetrahedral semiconductors, were 0.2 eV from measured ones on average, but both in gaps of over 3.5 eV were 0.8 too high; formation energies were 0.5 eV off for Schottky and Frenkel pairs, nearly all in halides, and a like calculation of neutral oxygen vacancies was 0.8 eV off; those tests had no larger supercell. All those tests but the oxygen vacancies' had VASP's energies for the supercells, and not our DFT code's. The cells weren't relaxed again in our DFT code, which would usually change the energies only slightly. A capture's relaxation and emission peak are more sensitive to that."}, "notes": ["Charges from +6 to +2 were calculated, in a supercell of 60 atoms whose images lie 9.8 Å apart. There, at one mean-value k-point, away from Γ, VASP relaxed 37 defect structures with PBEsol, and then, with r²SCAN, the best at each charge that the defect held. A relaxation stops, often at its first step in the second functional, once it is predicted to gain under 4 meV more in the first or 8 meV in the second, and that gain is counted. One that runs out of steps may have up to 50 meV left. The size correction (after Kumagai and Oba) uses a static permittivity of 24 to 46 by axis.", "The remaining notes are on the crystal's structure and ground state.", "The gap in r²SCAN is typically 20 to 30% too narrow, by our tests."], "caution": "Some of these results are doubtful; see the notes after them.", "structure": {"cell": {"a": 5.68, "c": 6.994}, "sites": [["Ba", "3a", 0, 0, 0], ["Ti", "3a", 0, 0, 0.4865], ["O", "9b", 0.1635, 0.8365, 0.3496]], "relaxed_in": "r²SCAN", "starting_structure": "a measured one from the Crystallography Open Database"}, "values": {"host_band_gap_eV": 3.96, "stable_charges": [6, 5, 4, 3, 2, 1], "further_charges_may_be_stable": true, "transition_levels": [{"charges": "+6/+5", "above_valence_band_eV": 0.63, "below_conduction_band_eV": 3.33}, {"charges": "+5/+4", "above_valence_band_eV": 0.99, "below_conduction_band_eV": 2.97}, {"charges": "+4/+3", "above_valence_band_eV": 1.13, "below_conduction_band_eV": 2.83}, {"charges": "+3/+2", "above_valence_band_eV": 1.73, "below_conduction_band_eV": 2.23}, {"charges": "+2/+1", "above_valence_band_eV": null, "below_conduction_band_eV": null}], "formation_energy_with_fermi_level_at_valence_band_top_eV": {"+6": -7.28, "+5": -6.65, "+4": -5.67, "+3": -4.53, "+2": -2.8, "+1": null}, "formation_energy_with_fermi_level_in_mid_gap_eV": 1.16, "growth_for_these_energies": {"favours_the_defect": "most", "chemical_potentials_from_elements_at_0_K_eV": {"Cr": 0.0}, "in_equilibrium_with": ["elemental Cr"]}, "unpaired_electrons": {"+6": 0, "+5": 1, "+4": 2, "+3": 3, "+2": 4}, "capture_of_a_carrier": {"charge_before": 3, "captures": "electron", "zero_phonon_line_eV": 2.23, "relaxation_energy_eV": 0.75, "mean_phonon_energy_meV": 72, "huang_rhys_factor": 10.4, "classical_barrier_to_nonradiative_capture_eV": 0.73, "emission_peak_if_radiative_eV": 1.48, "emission_width_at_300_K_eV": 0.58}}, "ground_state": {"method": "r²SCAN", "program": "our DFT code", "energy_above_hull_meV_per_atom": 0, "magnetic_order": "none"}, "notes_on_the_results": {"notes": ["Aligned by the mean electrostatic potential, HSE06's valence-band top lies 0.71 eV below r²SCAN's, and its conduction-band bottom 0.42 eV above r²SCAN's, whose gap is 2.82 eV with the supercell's settings. Unless it is said below, a deep level stays put while those edges move, so its depth changes by that edge's shift.", "The formation energies and levels are from single points in our DFT code with r²SCAN, at the same k-point, on the structures that VASP relaxed: the perfect cell's and the defect's at charges of +6, +5, +4, +3 and +2. The elements' energies are our DFT code's too, as the chemical potentials are. The structures, the spins, the orbitals that decide which states count, the band masses, the changes in the larger supercell and the relaxation that follows a capture are VASP's. So are r²SCAN's own gap and band edges above, and the energy by which the perfect crystal traps a carrier, which therefore compares only roughly with the energies here.", "With r²SCAN, VASP also relaxed the states that are stable or nearly so in a larger supercell, of 130 atoms whose images lie 12.7 Å apart, and corrected them likewise. That changed their energies by −0.02 eV at +6, +0.06 eV at +5, +0.27 eV at +4, +0.18 eV at +3 and −0.01 eV at +2. The results include those changes, while the structures, the relaxation that follows a capture and any other state's energy are the first cell's. Counting from the valence-band top, the first cell alone gave (+6/+5) at 0.56 eV; (+5/+4) at 0.78 eV; (+4/+3) at 1.22 eV; (+3/+2) at 1.93 eV; (+2/+1) not settled; (+1/0) not settled. A still larger cell might move (+5/+4) and (+3/+2) by up to as much again, either way.", "The level (+2/+1) isn't given: a further electron may well be held like the one before it, but this method can't show how deeply. It isn't known whether the defect can turn negative.", "At a charge of +4, with two unpaired electrons and 88% of the atoms' spin on one Cr, it has 4 O at 1.81 Å. At a charge of +3, with three unpaired electrons and 89% of the atoms' spin on one Cr, it has 4 O at 1.87 Å. At a charge of +5, with one unpaired electron and 85% of the atoms' spin on one Cr, it has 5 O at 1.60 to 1.89 Å, and one Ba atom has moved 0.7 Å away from it. At a charge of +2, with four unpaired electrons and 87% of the atoms' spin on one Cr, it has 4 O at 1.95 Å. At a charge of +6, it has 5 O at 1.62 to 1.83 Å, and 5 O atoms have moved 0.6 to 0.8 Å off their sites.", "At a charge of +3 the defect can capture an electron from the conduction-band bottom, which frees 2.23 eV. The atoms then move, by 1.5 amu^½ Å in mass-weighted distance, and give 0.75 eV to phonons, so the emission peaks at 1.48 eV. Of that relaxation, 0.24 eV is the correction for the cell's size, mostly for the ions' polarisation beyond it. The motion and its forces are only those within the cell. By the forces that set off that motion, the phonons' mean energy is 72 meV, and so the Huang–Rhys factor is 10. That makes the band 0.55 eV wide at half its height in the cold, and 0.58 eV at 300 K. The two states' parabolas cross 0.73 eV up, which is the classical barrier to capture without light. Any error in HSE06's gap passes into these energies. Stiff modes rule the phonons' mean energy, so the Huang–Rhys factor is a lower bound. This isn't the light of a transition within Cr's own d or f shells, which wasn't calculated. The electron is taken from its band's edge, though by this method it first traps itself in this crystal, by 0.27 eV, which would lower the zero-phonon line by as much. In our tests in GaN, this method's emission peaks were 0.15 to 0.9 eV too low.", "Where Cr has a partly filled d or f shell, its levels are less sure, since r²SCAN misplaces such a shell. At a charge of +6 the correction for the cell's size is 3.0 eV. It takes the charge as a point, and hasn't been tested here at so high a charge, so what rests on that state is less sure than usual.", "Whether a charge more negative than +1 is stable isn't known, since that turns on an energy that this method can't give.", "These numbers aren't settled, and are only for information. With the Fermi level at the valence-band top, the formation energy came out at 1.06 eV or less at a charge of +1 and 5.00 eV or less at 0. A bound isn't a run's energy, but that of the next charge with a weakly bound carrier added.", "With the Fermi level less than 1.51 eV above the valence-band top its energy is below zero, so it would form until it had pushed the Fermi level back.", "The size correction reaches 3.0 eV in the first supercell, so the energy at a charge of +6 and +5 is less sure. The level (+6/+5) lies inside r²SCAN's own valence band, and would leave the gap if it moved with that edge to HSE06's. The charge +4 is stable by only 0.07 eV, which is within this method's error, so it may not be stable at all. Only its likeliest places were calculated, so a lower one may have been missed. Only the nearest neighbours are listed, so longer bonds may be left out. In such a compound of Ti, HSE06's gap may be too wide as well as too narrow, and the levels' depths err with it. The edges' error also passes into the formation energies of charged states, and of those with a shallow or localised carrier."]}, "run_times": {"this_property": ["Our DFT code, r²SCAN single point, 8 runs: from 6 s (5 atoms, 128 k-points) to 62 s (61 atoms, 1 k-point, spin-polarised, charged cell) on 4 vCPUs, summing to 3.5 min.", "Our DFT code, HSE06 single point with band energies (5 atoms, 128 k-points, bands at 2 k-points): 14 s on 16 vCPUs (AMD EPYC).", "Our DFT code, r²SCAN single point with band energies (5 atoms, 250 k-points, bands at 4 k-points): 6 s on 4 vCPUs (AMD EPYC).", "Our DFT code, r²SCAN DFPT Γ-point phonons, permittivity and Born charges with their ground state (5 atoms, 128 k-points, further k-points of its own for the field's response): 19 s on 4 vCPUs (AMD EPYC).", "pydefect, finite-size charge corrections, 50 runs: 1 to 4 s each on 4 vCPUs, summing to 1.9 min.", "Its runs, timed or not, include those on the perfect crystal, and any on an element, but not those behind its hull of competing phases."]}}